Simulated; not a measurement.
{"property": "core-level binding energies and their shifts (XPS)", "surface": "amorphous Al₂O₃ with 7.2 OH per nm²", "species": "MeSO3H (methanesulfonic acid), adsorbed whole. 1 of its O is bonded to 1 Al of the surface. It donates 1 hydrogen bond.", "structure_from": "r²SCAN+rVV10 in our DFT code relaxed it, after a search with a learned potential. It's the lowest structure found in which the adsorbate stays whole, but the search also met a lower product of a reaction. In that functional it lies at -1.47 eV from the clean slab and the free adsorbate.", "series": ["Core levels after adsorption of MeSO3H on hydroxylated amorphous oxides, changing the oxide"], "slab": "The slab was cut from a glass that the learned potential PET-MAD-S 1.6 quenched from the melt, and that r²SCAN+rVV10 relaxed to zero stress. Its lower part is held, and carries three split water molecules. That potential placed the water, and annealed the slab, and r²SCAN+rVV10 then chose among several forms. Here its cell has 36 Al, 64 O, 18 H, C and S in all, on 1.11 nm², which makes 0.90 of the added species per nm². This is one patch of 1.1 nm² of one glass, whose sites differ from each other and from other patches'. The clean face is metastable, as a rearranged form of a slab of 111 atoms lies about 1.0 eV lower in r²SCAN+rVV10.", "definition": "A binding energy is the energy that takes one electron out of that atom's core shell, with the other electrons relaxed and the nuclei held, as in the main line of an X-ray photoelectron spectrum (XPS). It counts from the clean face's vacuum level, with the substrate's own lines held where they are on the clean face, as spectra are aligned in practice. A measured spectrum counts from the sample's Fermi level, and so lies several eV lower, so it's the distances between the lines here, the substrate's included, that compare with one. A shift is this line less the other, so that a positive one is a higher binding energy. Its initial-state part is the change in the depth of the shell's Kohn–Sham level without a hole, and its final-state part is the rest, which is negative where the hole is better screened. Satellites, multiplets and vibrations are left out.", "method": "Plane-wave PAW DFT in VASP 6.6.1, in r²SCAN, HSE06 and PBEsol, all on that one structure, with a cutoff of 450 eV, real-space projectors, Gaussian smearing of 0.05 eV, the Γ point, and the Coulomb kernel cut off across the vacuum. The PAW files are Al_GW, O, H, C and S_GW. Each energy is the difference of two self-consistent total energies, with and without the hole (ΔSCF). The hole is spherical and has no spin, and the rest of the core is frozen. The runs have no spin. The electron leaves the slab. Our own classical correction turns the thin slab, with a hole in every cell, into a thick solid with one hole. It treats the hole as a charge in a layered dielectric (after Komsa and Pasquarello, Phys. Rev. Lett. 110, 095505, 2013), whose permittivity is the slab's own answer to a field in r²SCAN. With a hole the bands' fillings are held, with few or no empty bands, so VASP's warnings of too few bands and of their order are expected. The energy is minimised until a step gains under 3 meV, or for at most 16 steps (twice, if those still gain over 30), in PBEsol from the ground state's orbitals, and then in each other functional from the last one's. That aims at the state which grows out of the ground state, though where the hole pulls an empty level down, electrons can drift into it. Charges are Bader's, from critic2, and count the hole's own. They're only a rough guide to a shift, since a hole makes its atom's basin swell, and the border between two atoms of one element moves easily. So a species' gain of Bader electrons overstates what the hole draws from the slab, most of all where its atom is bonded to the surface. A bond here is a distance within about 0.4 Å of the sum of two covalent radii.", "scale": "The calculation gives only differences, so each functional is made to match one measured line of each element, which no shift depends on: O 1s at 539.9 eV in H2O gas (as given by Ozaki et al., 2016); S 2p3/2 at 170.2 eV in H2S gas (as given by Jolly, 1980); C 1s at 290.84 eV in CH4 gas (as given by Wang and Chong, 2025); Al 2p3/2 at 72.7 eV from the Fermi level in aluminium (as given by Preobrajenski et al., 2021), with HSE06 made to match r²SCAN on AlCl3 gas instead. ", "known_errors": "Our lab check was on OH, water and small molecules on oxides, half of them on TiO₂. r²SCAN missed 14 measured shifts between two lines of one element in one sample by 0.30 eV on average, or 11% of their mean size (HSE06 by 0.31 eV and PBEsol by 0.29 eV), and by 1.1 at most, and had the right sign in 14 of the 14 of 0.2 eV or more. It missed 4 distances between lines of unlike elements by 0.34 eV on average, or 0.16% (HSE06 by 0.26 eV and PBEsol by 0.53 eV), and by 0.5 at most. That met our own marks. It had no case like this one, with such a species on this sort of substrate, so these values' errors may be larger. The scale of Al is set in a metallic crystal, and carries over to other materials less well. On such scales r²SCAN's binding energies of gases were off from measurements by -0.1 to +0.1 eV for Sn, -1.2 to -0.3 eV for Ti, -1.1 to -0.3 eV for Cr, +0.3 to +0.4 eV for Fe and +0.2 to +0.9 eV for Co (at most 0.3%), and no other element was tested. A distance between such a line and another element's has that error too, and shifts between like compounds should be surer. On the molecules by which we chose the PAW files, r²SCAN's shifts differed on average from those of all-electron PySCF, whose whole core relaxes, by 0.03 eV for O (2%; 8 molecules; 0.05 eV in the final-state part alone), 0.29 eV for S (6%; 6 molecules; 0.05 eV in the final-state part alone), 0.05 eV for C (1%; 10 molecules; 0.03 eV in the final-state part alone) and 0.15 eV for Al (6%; 6 molecules; 0.09 eV in the final-state part alone). In tests on a few insulators and semiconductors, a line moved by 0.03 eV on average and 0.16 at most with the holes twice as far apart, at the same coverage (21 holes, in PBEsol); by 0.03 eV on average and 0.10 at most with a thicker slab (9 holes, in PBEsol); by 0.01 eV on average and 0.08 at most with a finer k-mesh (15 holes, in PBEsol); by 0.03 eV on average and 0.13 at most with a cutoff of 600 eV and exact projectors (9 holes, in r²SCAN). Between our thin slabs of one compound, the distance of the substrate's own lines from each other varies by up to about 0.4 eV (0.7 in SrTiO₃). No shift of a surface species from a free molecule was checked against measurements, and such a one also has the error of the face's vacuum level. The lines are for this coverage, and include the field of the species in the other cells. In three PBEsol tests outside metals, a quarter of the coverage moved a line by 0.14 to 0.37 eV, or 14 to 27% of the species' change to the vacuum level. A line also depends on its structure: bonds 0.02 Å shorter moved one molecule's Hf 4f by 0.22 eV.", "substrate": {"about": "Its own lines are of a hole on one atom near the clean slab's middle, which is only 5 Å under its outermost atoms, moved by their initial-state shifts to the mean of that element's atoms there.", "binding_energy_eV": {"Al 2p3/2": {"r²SCAN": 79.2, "HSE06": 79.16, "PBEsol": 78.93}, "O 1s": {"r²SCAN": 536.03, "HSE06": 535.99, "PBEsol": 536.04}}, "standard_deviation_of_those_atoms'_levels_in_r²SCAN_eV": {"Al": 0.38, "O": 0.44}, "electronic_permittivity_in_the_slab's_middle_in_r²SCAN": 2.8, "change_of_the_vacuum_level_from_the_clean_face's_in_r²SCAN_eV": 0.01}, "lines": [{"line": "O 1s", "atom": "O1", "which_is": "O in MeSO3H, bonded to S, and to Al of the surface", "atoms_like_it_with_itself": 1, "bond_lengths_ang": {"S": [1.48], "surface Al": [1.93]}, "height_over_the_clean_face's_outermost_heavy_atom_ang": -0.1, "binding_energy_eV": {"r²SCAN": 538.14, "HSE06": 538.16, "PBEsol": 538.11}, "shifts": [{"from": "the substrate's own line", "eV": {"r²SCAN": 2.11, "HSE06": 2.17, "PBEsol": 2.06}, "initial-state_part_in_r²SCAN_eV": 1.59, "final-state_part_in_r²SCAN_eV": 0.52}, {"from": "free MeSO3H's O bonded to S", "eV": {"r²SCAN": -0.25, "HSE06": -0.24, "PBEsol": -0.37}, "initial-state_part_in_r²SCAN_eV": 0.84, "final-state_part_in_r²SCAN_eV": -1.09}], "in_r²SCAN": {"bader_charge_without_and_with_the_hole_e": [-1.43, -0.81], "species'_gain_of_bader_electrons_with_the_hole": 0.11, "correction_for_the_hole's_images_already_included_eV": 3.09}}, {"line": "S 2p3/2", "atom": "S2", "which_is": "S in MeSO3H, bonded to 3 O and C", "atoms_like_it_with_itself": 1, "bond_lengths_ang": {"O": [1.42, 1.48, 1.53], "C": [1.75]}, "height_over_the_clean_face's_outermost_heavy_atom_ang": 1.2, "binding_energy_eV": {"r²SCAN": 174.34, "HSE06": 174.57, "PBEsol": 173.93}, "shifts": [{"from": "free MeSO3H's S bonded to 3 O and C", "eV": {"r²SCAN": -0.52, "HSE06": -0.5, "PBEsol": -0.62}, "initial-state_part_in_r²SCAN_eV": 0.46, "final-state_part_in_r²SCAN_eV": -0.98}], "in_r²SCAN": {"bader_charge_without_and_with_the_hole_e": [3.17, 2.33], "species'_gain_of_bader_electrons_with_the_hole": 0.11, "correction_for_the_hole's_images_already_included_eV": 3.19}}, {"line": "C 1s", "atom": "C3", "which_is": "C in MeSO3H, bonded to 3 H and S", "atoms_like_it_with_itself": 1, "bond_lengths_ang": {"H": [1.09, 1.09, 1.09], "S": [1.75]}, "height_over_the_clean_face's_outermost_heavy_atom_ang": 1.9, "binding_energy_eV": {"r²SCAN": 291.15, "HSE06": 291.25, "PBEsol": 291.04}, "shifts": [{"from": "free MeSO3H's C bonded to 3 H and S", "eV": {"r²SCAN": -0.98, "HSE06": -0.96, "PBEsol": -1.06}, "initial-state_part_in_r²SCAN_eV": -0.13, "final-state_part_in_r²SCAN_eV": -0.85}], "in_r²SCAN": {"bader_charge_without_and_with_the_hole_e": [-0.2, -1.2], "species'_gain_of_bader_electrons_with_the_hole": 0.1, "correction_for_the_hole's_images_already_included_eV": 3.26}}, {"line": "O 1s", "atom": "O4", "which_is": "O in MeSO3H, bonded to H and S", "atoms_like_it_with_itself": 1, "bond_lengths_ang": {"H": [1.08], "S": [1.53]}, "hydrogen_bonds": ["donated to O, 1.37 Å from the H"], "height_over_the_clean_face's_outermost_heavy_atom_ang": 0.9, "binding_energy_eV": {"r²SCAN": 538.61, "HSE06": 538.65, "PBEsol": 538.52}, "shifts": [{"from": "the substrate's own line", "eV": {"r²SCAN": 2.58, "HSE06": 2.66, "PBEsol": 2.48}, "initial-state_part_in_r²SCAN_eV": 1.97, "final-state_part_in_r²SCAN_eV": 0.61}, {"from": "free MeSO3H's O bonded to H and S", "eV": {"r²SCAN": -1.69, "HSE06": -1.67, "PBEsol": -1.73}, "initial-state_part_in_r²SCAN_eV": -0.46, "final-state_part_in_r²SCAN_eV": -1.23}], "in_r²SCAN": {"bader_charge_without_and_with_the_hole_e": [-1.33, -0.75], "species'_gain_of_bader_electrons_with_the_hole": 0.12, "correction_for_the_hole's_images_already_included_eV": 3.13}}, {"line": "O 1s", "atom": "O5", "which_is": "O in MeSO3H, bonded to S", "atoms_like_it_with_itself": 1, "bond_lengths_ang": {"S": [1.42]}, "height_over_the_clean_face's_outermost_heavy_atom_ang": 2.2, "binding_energy_eV": {"r²SCAN": 537.71, "HSE06": 537.74, "PBEsol": 537.7}, "shifts": [{"from": "the substrate's own line", "eV": {"r²SCAN": 1.68, "HSE06": 1.75, "PBEsol": 1.66}, "initial-state_part_in_r²SCAN_eV": 0.95, "final-state_part_in_r²SCAN_eV": 0.73}, {"from": "free MeSO3H's O bonded to S (the one at 538.48 eV in r²SCAN, 1.43 Å from its heavy neighbour)", "eV": {"r²SCAN": -0.78, "HSE06": -0.75, "PBEsol": -0.87}, "initial-state_part_in_r²SCAN_eV": 0.11, "final-state_part_in_r²SCAN_eV": -0.89}], "in_r²SCAN": {"bader_charge_without_and_with_the_hole_e": [-1.31, -0.72], "species'_gain_of_bader_electrons_with_the_hole": 0.1, "correction_for_the_hole's_images_already_included_eV": 3.23}}, {"line": "Al 2p3/2", "atom": "Al6", "which_is": "surface Al bonded to 5 O, and to O of the species", "atoms_like_it_with_itself": 1, "bond_lengths_ang": {"O": [1.82, 1.86, 1.94, 1.96, 2.14], "species O": [1.93]}, "height_over_the_clean_face's_outermost_heavy_atom_ang": -1.9, "binding_energy_eV": {"r²SCAN": 80.11, "HSE06": 80.09, "PBEsol": 79.8}, "shifts": [{"from": "the substrate's own line", "eV": {"r²SCAN": 0.91, "HSE06": 0.93, "PBEsol": 0.87}, "initial-state_part_in_r²SCAN_eV": 0.8, "final-state_part_in_r²SCAN_eV": 0.11}], "in_r²SCAN": {"bader_charge_without_and_with_the_hole_e": [2.53, 2.98], "correction_for_the_hole's_images_already_included_eV": 2.78}}], "agreement_of_the_functionals": {"shifts_whose_sign_they_agree_on": 9, "shifts_whose_sign_they_disagree_on": 0, "their_mean_span": "0.11 eV, or 8% of the shifts' mean size"}, "clean_face's_top_atoms'_binding_energies_in_r²SCAN_eV": ["O bonded to H and 2 Al, 1.3 Å deep: 537.32", "O bonded to H and 2 Al, 2.4 Å deep: 537.54", "Al bonded to 5 O, 1.4 Å deep: 79.40", "Al bonded to 5 O, 3.2 Å deep: 79.84", "O bonded to H and Al, 0.0 Å deep: 536.31", "O bonded to H and Al, 0.5 Å deep: 537.19", "O bonded to H and 3 Al, 2.9 Å deep: 537.35", "Al bonded to 6 O, 2.8 Å deep: 79.67", "O bonded to 3 Al, 2.8 Å deep: 535.97", "O bonded to 3 Al, 2.8 Å deep: 536.76", "Al bonded to 4 O, 3.0 Å deep: 79.31", "O bonded to 2 Al, 2.5 Å deep: 535.84"], "structure": {"about": "In Å, with z along the outward normal. The atoms with lines are numbered, and the rest of the species and the slab's nearest atoms follow.", "cell_ang": [[10.363, 0.0, 0.0], [-0.074, 10.699, 0.0], [0.0, 0.0, 25.0]], "atoms": ["O1 0.00 0.00 0.00", "S2 0.73 0.08 1.29", "C3 0.82 -1.54 1.95", "O4 2.19 0.42 0.98", "O5 0.14 0.97 2.24", "Al6 0.53 0.09 -1.85", "H 1.42 -2.16 1.29", "H -0.20 -1.90 2.06", "H 1.29 -1.46 2.93", "H 2.24 0.80 -0.03", "O 1.93 1.33 -1.26", "O 1.63 -1.36 -1.83", "H 1.63 2.25 -0.96", "O -1.01 -0.82 -2.34", "O -0.53 1.63 -2.37", "O 1.58 0.44 -3.69", "O 3.04 -3.02 0.09", "H 3.78 -2.43 0.22", "Al -1.89 0.62 -2.90", "Al 2.56 -1.14 -3.42", "Al 2.16 -3.01 -1.39", "O 0.60 -3.98 -0.87", "H -0.26 -3.66 -0.60", "Al 2.94 1.51 -2.83", "H 4.19 2.82 -1.19", "Al -0.99 -2.17 -3.48", "O 1.47 3.84 -0.50", "O 3.87 -0.02 -2.70", "Al 0.03 2.96 -3.35", "O 0.67 -2.37 -4.03", "H 1.69 4.04 0.41", "O 4.33 2.52 -2.10", "O 1.79 3.12 -3.26"]}, "run_times": ["the ground state of a slab in VASP, in PBEsol and then r²SCAN and then HSE06, with its answer to a field (120 atoms): 608 s on 16 vCPUs (AMD EPYC).", "a core hole of a slab in VASP, in PBEsol and then r²SCAN and then HSE06, 6 runs (120 atoms): 432 to 805 s each on 16 vCPUs (AMD EPYC)."]}